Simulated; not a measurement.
{"formula": "KV2O4(IO3)3", "space_group": "Ima2", "property": "an insulator's quasiparticle gap, as photoemission measures it", "method": {"name": "G₀W₀, starting from the crystal as relaxed in r²SCAN", "program": "dft", "settings": {"start": "r²SCAN"}, "as_run": ["G₀W₀ from r²SCAN, by the DFT code, on the structure that r²SCAN relaxed in the DFT code, with the screening's full dependence on frequency and without spin–orbit coupling or phonons."], "by_quantity": ["band gap, least direct gap: G₀W₀ from r²SCAN"], "in_general": "One step of many-body perturbation theory corrects a starting functional's band edges for screened exchange and correlation. Excitons, phonons and spin–orbit coupling, which usually lower absorption edges, are left out. Started from r²SCAN it averaged 0.1 eV above 24 simple solids' measured gaps, and started from HSE06 0.3, scattering by 0.2. Those tests extrapolated the basis, where this calculation takes the DFT code's correction for it, and their errors needn't hold where compact d or f levels form a band edge. The DFT code calculates the quasiparticle levels. Our own scripts extrapolate them in k-points, apply the DFT code's correction for the incomplete basis, interpolate the corrections onto the crystal's denser bands, and for heavy atoms may estimate spin–orbit coupling from its effect in r²SCAN."}, "notes": ["G₀W₀ from r²SCAN, by the DFT code, on the structure that r²SCAN relaxed in the DFT code, with the screening's full dependence on frequency and without spin–orbit coupling or phonons."], "caution": "Some of these results are doubtful; see the notes after them.", "values": {"band_gap_by_G₀W₀_from_r²SCAN_in_eV": 3.09, "least_direct_gap_by_G₀W₀_from_r²SCAN_in_eV": 3.09, "excess_of_the_least_direct_gap_over_the_band_gap_by_G₀W₀_from_r²SCAN_in_eV": 0}, "structure": {"cell": {"a": 13.806, "b": 10.267, "c": 8.093}, "sites": [["K", "4b", 0.25, 0.1064, 0.0047], ["V", "8c", 0.129, 0.017, 0.4594], ["I", "4b", 0.25, 0.7199, 0.2141], ["I", "8c", 0.0113, 0.2457, 0.2268], ["O", "4a", 0, 0, 0.5043], ["O", "4b", 0.25, 0.5191, 0.8795], ["O", "4b", 0.25, 0.6525, 0.4179], ["O", "8c", 0.0408, 0.1581, 0.9037], ["O", "8c", 0.1005, 0.11, 0.2551], ["O", "8c", 0.0973, 0.6597, 0.7982], ["O", "8c", 0.1496, 0.6175, 0.1309], ["O", "8c", 0.1531, 0.141, 0.5743]], "relaxed_in": "r²SCAN", "starting_structure": "a measured one from the Crystallography Open Database"}, "notes_on_the_results": {"notes": ["Band gap by G₀W₀: 3.09 eV, direct, at the zone-boundary point k = (1, 0, 0). Other k-points, in another valley or along a flat band, lie so near an edge in energy that whether the gap is direct is too close to tell. Taken at face value, the valence band is 0.03 eV lower at the zone-boundary point k = (0.5, 0.5, 0) than at the zone-boundary point k = (1, 0, 0). Here k is in the reciprocal axes of the conventional cell.", "In r²SCAN, G₀W₀'s two edge states lie 1.85 eV apart. The quasiparticles' weights Z are 0.73 at the top and 0.70 at the bottom.", "Convergence: 9 k-points, with the screening and the empty bands cut off at 100 eV, give an unconverged 3.30 eV between the final edge states. Extrapolating the mesh, from 4 and 9 points, changes that by +0.01 eV. The DFT code's own correction for the incomplete basis, taken from two further runs on that finer mesh, one without it and one with it and with the program's own choice of bands and screening cutoff, changes those states' separation by −0.22 eV. An edge lies between the mesh's points, where the correction is interpolated. The numerical error is about ±0.25 eV, mostly from the basis. That error's share from the basis isn't measured for this crystal, but is taken as 40% of the correction, and at least 0.25 eV.", "The compact d levels of V converge very slowly with the basis in GW, so where they form a band edge, the gap rests on the DFT code's correction for that basis, and may be off by a few tenths of an eV. But its accuracy isn't established for V, where the error may be larger. Spin–orbit coupling changes r²SCAN's gap by under 0.02 eV."], "on_the_method": {"caveats": ["The compact d levels of V converge very slowly with the basis in GW, so where they form a band edge, the gap rests on the DFT code's correction for that basis, and may be off by a few tenths of an eV. But its accuracy isn't established for V, where the error may be larger.", "An edge lies between the mesh's points, where the correction is interpolated. The numerical error is about ±0.25 eV, mostly from the basis. That error's share from the basis isn't measured for this crystal, but is taken as 40% of the correction, and at least 0.25 eV."], "uncertainty_of_the_calculation": {"band gap": "0.25 eV"}}}, "run_times": {"this_calculation": ["G₀W₀@r²SCAN quasiparticle energies with their ground state, 2 runs (38 atoms, 1,467 bands, 100 eV screening cutoff): 42 s (4 k-points) and 2.1 min (9 k-points) on 16 vCPUs (AMD EPYC).", "G₀W₀@r²SCAN quasiparticle energies without the basis correction, with their ground state (38 atoms, 9 k-points, 1,467 bands, 100 eV screening cutoff): 59 s on 16 vCPUs (Intel Xeon).", "G₀W₀@r²SCAN quasiparticle energies with the basis correction, with their ground state (38 atoms, 9 k-points, 897 bands, 100 eV screening cutoff): 68 s on 16 vCPUs (Intel Xeon).", "r²SCAN single point with band energies (38 atoms, 3×3×3 k-mesh, bands at 3 k-points): 31 s on 16 vCPUs (AMD EPYC).", "r²SCAN+SOC single point with band energies (38 atoms, 3×3×3 k-mesh, with a search for the band edges over many further k-points): 72 s on 16 vCPUs (AMD EPYC).", "Together these used 1.8 vCPU-hours."]}}